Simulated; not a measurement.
{"formula": "WMo3Se2S6", "space_group": "P-6m2", "property": "spontaneous polarisation and its reversal", "method": {"name": "the symmetry of the structure as r²SCAN+rVV10 relaxed it, within 0.03 Å", "program": "dft", "known_error": "A shallow polar well can be lost in this method, as that of SbSI, a real ferroelectric, was in our tests."}, "notes": ["The values leave out spin–orbit coupling."], "caution": "The crystal's structure or ground state is in some doubt; see the notes after the results.", "structure": {"cell": {"a": 3.203, "c": 25.239}, "sites": [["W", "1a", 0, 0, 0], ["Mo", "1b", 0, 0, 0.5], ["Mo", "2h", "1/3", "2/3", 0.2459], ["Se", "2h", "1/3", "2/3", 0.4329], ["S", "2g", 0, 0, 0.1846], ["S", "2g", 0, 0, 0.3072], ["S", "2h", "1/3", "2/3", 0.0615]], "relaxed_in": "r²SCAN+rVV10", "starting_structure": "a calculated one from the Alexandria database"}, "values": {"spontaneous_polarisation_μC_per_cm2": 0}, "ground_state": {"method": "r²SCAN+rVV10", "program": "dft", "energy_above_hull_meV_per_atom": 10, "magnetic_order": "none"}, "notes_on_the_results": {"notes": ["The polar starting structure relaxes into one that isn't polar, and so has nothing to reverse.", "The remaining notes are on the crystal's structure and ground state.", "The crystal's relaxation began in space group P3m1 with 12 atoms in the primitive cell, and ended within 0.03 Å of the higher symmetry of space group P-6m2.", "At its size, the gap in r²SCAN+rVV10 is typically 20 to 40% too narrow, by our tests, and can be under half the real one."]}}